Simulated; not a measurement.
{"formula": "Sc4PdZn2Al", "space_group": "R-3m", "property": "electric field gradients and quadrupole couplings", "method": {"name": "r²SCAN", "program": "our DFT code", "known_error": "In our tests on 74 crystals, 83 quadrupole couplings of various elements lay typically 10% from the measured ones, and within 25% four times in five, though small ones can be far off."}, "notes": ["The gradients are for atoms at rest. Vzz is the tensor's principal value of largest size. A coupling is the size of eQVzz/h, for the isotope's tabulated quadrupole moment Q (Stone, IAEA, INDC(NDS)-0833, 2021). A site's number counts its element's sites in the structure's order.", "The gradient at Pd is what is left of large parts that cancel. In our repeats of gradients over 0.3 × 10²¹ V/m² that passed our other checks, our DFT code's and VASP's sizes differed by over a quarter at 3 of 36 sites of Pd and 12 of 55 of Pt."], "caution": "Some of these results are doubtful; see the notes after them.", "values": {"sites": {"Sc1": {"Vzz_1e21_V_per_m2": -0.68, "asymmetry": 0.0, "isotope": "45Sc", "quadrupole_coupling_size_MHz": 3.6, "highest_NQR_line_MHz": 0.771}, "Sc2": {"Vzz_1e21_V_per_m2": 0.83, "asymmetry": 0.0, "isotope": "45Sc", "quadrupole_coupling_size_MHz": 4.41, "highest_NQR_line_MHz": 0.945}, "Pd": {"Vzz_1e21_V_per_m2": 2.68, "asymmetry": 0.0, "isotope": "105Pd", "quadrupole_coupling_size_MHz": 42.7, "highest_NQR_line_MHz": 12.8}, "Zn": {"Vzz_1e21_V_per_m2": 0.44, "asymmetry": 0.0, "isotope": "67Zn", "quadrupole_coupling_size_MHz": 1.3, "highest_NQR_line_MHz": 0.389}, "Al": {"Vzz_1e21_V_per_m2": -0.52, "asymmetry": 0.0, "Vzz_axis": "along c (towards a neighbouring Sc)", "isotope": "27Al", "quadrupole_coupling_size_MHz": 1.84, "highest_NQR_line_MHz": 0.551}}}, "structure": {"cell": {"a": 4.721, "c": 23.043}, "sites": [["Sc", "6c", 0, 0, 0.1214], ["Sc", "6c", 0, 0, 0.3722], ["Pd", "3a", 0, 0, 0], ["Zn", "6c", 0, 0, 0.2459], ["Al", "3b", 0, 0, 0.5]], "relaxed_in": "r²SCAN", "starting_structure": "a calculated one from the Alexandria database"}, "ground_state": {"method": "r²SCAN", "program": "our DFT code", "energy_above_hull_meV_per_atom": 8, "magnetic_order": "none"}, "notes_on_the_results": {"notes": ["By Löwdin's projections, Al's p orbital along the axis of Vzz holds 1.04 electrons, and the two across it 1.01 each on average. These counts move charge from anions to cations, so they compare only between sites with like neighbours, and to about 0.03 electron. In our tests an imbalance of under 0.2 electron followed the gradient poorly.", "At Sc1, Sc2, Pd and Zn, a coarser mesh of k-points may change the gradient by up to a quarter, or by 0.04 × 10²¹ V/m² where it is small."]}, "run_times": {"this_property": ["Our DFT code, r²SCAN single point with electric field gradients, 2 runs (8 atoms): 9 s (1,372 k-points) and 15 s (2,916 k-points) on 16 vCPUs (AMD EPYC).", "Our DFT code, r²SCAN single point (8 atoms, 784 k-points): 24 s on 4 vCPUs (AMD EPYC).", "Together these used 8.0 vCPU-minutes."]}}